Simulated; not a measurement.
{"formula": "CuBe2GaS4", "space_group": "I-42m", "property": "elastic stiffness", "method": {"name": "r²SCAN, from the stresses under strains of about 1% with the atoms relaxed, at 0 K", "program": "dft", "known_error": "In our tests of r²SCAN on semiconductors and insulators without moments, the bulk modulus was typically 6% from the measured one (167 crystals), and the shear modulus 4%, mostly too high (57)."}, "notes": ["The constants are the independent ones, in Voigt's notation, with x along a and y in the plane of a and b.", "The first three moduli are a polycrystal's, as Hill's means of Reuss's and Voigt's bounds, and they give the sound speeds and the Debye temperature. The hydrostatic bulk modulus is a single crystal's, in the limit of zero pressure. The minimum conductivity is Cahill's estimate of what vibrations alone would carry in the same solid fully disordered, at high temperature, and isn't the crystal's.", "An elastically stable crystal can still have unstable vibrations.", "The remaining notes are on the crystal's structure and ground state.", "r²SCAN puts Cu's and Ag's filled d levels too high, so such a compound's gap is typically 0.6 to 1.1 eV too narrow, and can close."], "structure": {"cell": {"a": 5.076, "c": 10.202}, "sites": [["Cu", "2a", 0, 0, 0], ["Be", "4d", 0, 0.5, 0.25], ["Ga", "2b", 0, 0, 0.5], ["S", "8i", 0.2495, 0.2495, 0.1363]], "relaxed_in": "r²SCAN", "starting_structure": "a calculated one, made by putting other elements into a structure from the Materials Project or the Crystallography Open Database and relaxing it with the learned potential PET-OMat"}, "values": {"bulk_modulus_GPa": 92.4, "shear_modulus_GPa": 52.0, "young_modulus_GPa": 131, "poisson_ratio": 0.26, "elastically_stable": true, "elastic_constants_GPa": {"C11": 137, "C12": 66.7, "C13": 70.2, "C33": 143, "C44": 68.5, "C66": 65.9}, "density_g_per_cm3": 3.53, "hydrostatic_bulk_modulus_GPa": 92.3, "bulk_modulus_bounds_GPa": [92.3, 92.5], "shear_modulus_bounds_GPa": [49.4, 54.6], "universal_anisotropy_index": 0.54, "bulk_over_shear_modulus": 1.78, "young_moduli_along_x_y_z_GPa": [92.9, 92.9, 94.8], "linear_compressibilities_along_x_y_z_per_TPa": [3.77, 3.77, 3.29], "longitudinal_sound_speed_km_per_s": 6.77, "transverse_sound_speed_km_per_s": 3.84, "mean_sound_speed_km_per_s": 4.27, "debye_temperature_K": 500, "minimum_lattice_thermal_conductivity_W_per_m_K": 1.2}, "ground_state": {"method": "r²SCAN", "program": "dft", "energy_above_hull_meV_per_atom": 27, "magnetic_order": "none"}, "run_times": {"this_property": ["r²SCAN relaxation in a fixed cell for the elastic constants, 4 runs (8 atoms, 128 k-points): from 3 s (2 steps) to 10 s (4 steps) on 16 vCPUs, summing to 25 s.", "r²SCAN relaxation in a fixed cell for the elastic constants (8 atoms, 128 k-points, 4 steps): 4 s on one H100 GPU.", "Together these used 6.7 vCPU-minutes and 4 s of an H100."]}}